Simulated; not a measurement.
{"material": "A free film of polar orthorhombic (Pca2₁) HfO2 with (111) faces, 5 layers of cations thick, at its crystal's own lattice, with 1 × (Cl⁻ added on the polarisation's positive face and H⁺ added on its negative one) in the cell", "series": ["A free film of polar orthorhombic (Pca2₁) HfO2 with (111) faces, 5 layers of cations thick, at its crystal's own lattice. What changes is what cancels the polarisation's bound charge.", "A free film of a compound in the phase polar orthorhombic (Pca2₁) with (111) faces, 5 layers of cations thick, at its crystal's own lattice, with 1 × (Cl⁻ added on the polarisation's positive face and H⁺ added on its negative one) in the cell. What changes is the compound."], "method": "Plane-wave PAW DFT in VASP 6.6.1, with static nuclei and a 600 eV cutoff, on a neutral periodic film of Hf20O40HCl with 14 Å of vacuum and a dipole correction. It was cut from the crystal's r²SCAN+rVV10 structure (indexed on a cell of 5.225, 5.015 and 5.038 Å at 90.0°, 90.0° and 90.0°), with a face of 7.108 × 7.242 Å at 60.8°. Energies are on a 1×2 k-mesh that is shifted off Γ. Levels are on a 2×2 one with Γ, which can miss a band's edge, and so are HSE06's energies, as differences from r²SCAN+rVV10's. One-shot HSE06 is HSE06's energy and levels on r²SCAN+rVV10's orbitals, without self-consistency. There is no vibrational energy, substrate or electrode. The learned potential PET-MAD, with an electrostatic term of ours, relaxed 738 arrangements of a face on 1 cut of the crystal, with the inside held, and then 48 whole films. With its steps, r²SCAN+rVV10 relaxed 2 structures, and this is the lowest that keeps the phase. The others ended +0.19 eV from it. No larger cell was searched, and no other phase unless the film fell into it. Every atom was free, with no symmetry. The other functionals' values are single points on that structure and on its crystal's. By our own marks, a film keeps its phase if at most a twentieth of its middle layers' bonds break, as few are new, and as vectors they lie within 0.35 Å of the crystal's on average. A bond that moves by over 1.2 Å counts as broken.", "known_errors": ["We have no measured energy for this sort of ending.", "The crystals' ionisation energies in HSE06, one-shot or self-consistent, against 9 from photoemission on oxides and GaN: 7% off on average (our mark is 10%), and 3 are too large in size; the changes between them are 71% off (mark 50%), and 24 of 27 go the right way. This missed our marks.", "A search with twice the effort, from another seed, found a lower form, by over 0.02 J/m², in 3 of 34 films with an ending or moved ions that keep their phase. The largest gain was 0.09 J/m², or 8% of their mean surface energy.", "The records give the forms so found, but a film with no such start may have missed as much.", "With hydrogen on the faces, the levels depend on which of several nearly tied arrangements is lowest. In 33 of our first 94 watered films with several forms, those within 0.1 eV of each other differed by over 0.5 eV in the vacuum's step, and by up to 1.9 eV, or 30% of an ionisation energy.", "In PBEsol, Quantum ESPRESSO's energies for each area differ from VASP's by 1.1% on average, in 82 of our bare films.", "On average over the 348 of our bare HfO2 films that had both, one-shot HSE06 differs from self-consistent HSE06 by 0.3% in the energy for each area, +0.05 eV (+0.6%) in the ionisation energy and +0.13 eV (+2.5%) in the gap.", "Another code, our DFT code, with its own PAW files, puts the polar, antipolar and tetragonal crystals' r²SCAN+rVV10 energies over the monoclinic's within 2.1 meV per cation of VASP's, and within 3.5%."], "thickness_at_the_crystal's_density_nm": 1.47, "r²SCAN+rVV10_phase": "Of the 53 bonds that its middle has as cut, it has broken 0, and it has made 0 new. As vectors they lie 0.03 Å from the crystal's. The coordination there is 6.8. So it keeps its phase.", "energies": {"about": "The film's energy over that of its crystal and the gases, for the area of its two faces, so it's their mean. The cell takes up 1 HCl, as free molecules at 0 K.", "surface_energy_J_per_m2": {"r²SCAN+rVV10": 1.228, "r²SCAN": 1.013, "PBEsol": 0.95, "LDA": 1.125, "one-shot HSE06": 0.914, "spread_as_percent_of_the_main_value": 26}, "the_compound's_usual_phase": "monoclinic (P2₁/c)", "the_film's_energy_over_that_phase's_crystal_and_the_gases_meV_per_cation": {"r²SCAN+rVV10": 389.0, "r²SCAN": 345.7, "PBEsol": 326.4, "LDA": 364.0, "one-shot HSE06": 328.0}, "its_own_crystal's_part_of_that_meV_per_cation": {"r²SCAN+rVV10": 44.8, "r²SCAN": 61.7, "PBEsol": 60.0, "LDA": 48.6, "one-shot HSE06": 71.9}, "energy_of_the_change_from_the_bare_film_eV": {"for": "each pair of charges", "r²SCAN+rVV10": -3.001, "r²SCAN": -2.74, "PBEsol": -2.645, "LDA": -3.048, "one-shot HSE06": -2.484, "methods_agree_on_the_sign": "yes"}}, "r²SCAN+rVV10_stress": {"about": "The film's stress beyond its crystal's, as the mean of its two faces. It's positive where a face would shrink, and x is along the cell's first axis.", "surface_stress_N_per_m": {"xx": 4.81, "yy": 2.76, "xy": -0.09}}, "r²SCAN+rVV10_polarisation": {"the_crystal's_bound_charge_by_formal_charges": "0.91 e on each face of the cell (33 μC/cm²), positive on the bottom", "opposite_charge_of_the_moved_ions_e": 1, "cations'_mean_shift_against_the_anions_along_x_y_and_the_normal_A": {"in_the_crystal": [0.204, -0.114, -0.168], "in_the_film's_middle": [0.203, -0.12, -0.181]}, "about_that_shift": "The film's is the crystal's, plus the mean change in each middle cation's offset from the centre of the 8 anions that are its nearest in the unstrained crystal. ", "that_shift_in_the_middle_along_the_crystal's_as_percent_of_it": 103}, "levels_eV": {"the_top's_vacuum_over_the_bottom's": {"r²SCAN+rVV10": -1.41, "r²SCAN": -1.42, "PBEsol": -1.34, "LDA": -1.31}, "about_the_edges": "Against the vacuum beside each face. The film's own edges are its last filled and first empty levels, wherever in the film they lie. The crystal's edges are those of the bulk, placed by the mean potential at the middle layers' cations, so they leave out surface states and confinement.", "the_film's_own_edges": {"r²SCAN+rVV10": {"top": {"ionisation_energy": 5.87, "electron_affinity": 1.65}, "bottom": {"ionisation_energy": 7.28, "electron_affinity": 3.06}, "gap": 4.22}, "one-shot HSE06": {"top": {"ionisation_energy": 6.58, "electron_affinity": 1.17}, "bottom": {"ionisation_energy": 8.0, "electron_affinity": 2.58}, "gap": 5.41}}, "the_crystal's_edges": {"r²SCAN+rVV10": {"top": {"ionisation_energy": 6.52, "electron_affinity": 1.55}, "bottom": {"ionisation_energy": 7.94, "electron_affinity": 2.96}, "gap": 4.98}, "one-shot HSE06": {"top": {"ionisation_energy": 7.28, "electron_affinity": 1.05}, "bottom": {"ionisation_energy": 8.69, "electron_affinity": 2.46}, "gap": 6.23}}, "change_in_the_crystal's_ionisation_energy_from_the_bare_film_as_the_faces'_mean": {"r²SCAN+rVV10": -0.17, "one-shot HSE06": -0.17, "methods_agree_on_the_sign": "yes"}}, "r²SCAN+rVV10_structure": {"about": "Coordinations are Hoppe's effective ones, with their weighted bond lengths. An anion's charge is Bader's, with its hydrogens'. A face's anions are those down to 1.2 Å under its outer layer of cations.", "space_group_within_0.05_A": "P1", "its_cut_leaves_two_like_faces": false, "the_crystal": {"coordination": 6.8, "bond_A": 2.131, "bader_charge_e": 2.67, "anions": ["4 O on 3 cations at 2.10 Å, -1.32 e", "4 O on 4 cations at 2.17 Å, -1.34 e"]}, "layers_of_cations_from_the_top": {"coordination": [5.9, 6.8, 6.8, 6.8, 6.0], "bond_A": [2.109, 2.13, 2.131, 2.131, 2.151], "bader_charge_e": [2.64, 2.67, 2.66, 2.66, 2.63]}, "spacings_between_them_A": [2.927, 2.942, 2.934, 2.94], "their_changes_from_the_crystal's_percent": [-0.4, 0.1, -0.2, 0.0], "each_face's_anions_and_any_foreign_ones_inside": {"top": ["1 O on 2 cations at 2.00 Å, -1.28 e", "4 O on 3 cations at 2.14 Å, -1.33 e", "2 O on 4 cations at 2.17 Å, -1.33 e", "1 OH on 2 cations at 2.19 Å, -0.70 e"], "bottom": ["1 Cl on 2 cations at 2.70 Å, -0.69 e", "1 O on 2 cations at 1.99 Å, -1.26 e", "4 O on 3 cations at 2.15 Å, -1.32 e", "2 O on 4 cations at 2.17 Å, -1.34 e"]}, "cell_A": [[7.108, 0.0, 0.0], [3.538, 6.319, 0.0], [0.0, 0.0, 29.7]], "fractional_positions": {"H": "0.2902 0.3059 0.7651", "O": "0.2432 0.2601 0.7393; 0.7337 0.9669 0.7273; 0.3077 0.8609 0.7197; 0.7895 0.3369 0.7179; 0.1404 0.6398 0.7042; 0.6672 0.6869 0.6768; 0.1296 0.1822 0.6656; 0.5036 0.2718 0.6644; 0.9278 0.9510 0.6383; 0.3953 0.6507 0.6276; 0.9869 0.5439 0.6241; 0.4703 0.9945 0.6196; 0.8000 0.3388 0.6030; 0.3274 0.3645 0.5780; 0.7924 0.8607 0.5677; 0.1728 0.9518 0.5648; 0.5817 0.6349 0.5385; 0.0479 0.3438 0.5298; 0.6480 0.2267 0.5260; 0.1303 0.6794 0.5202; 0.4588 0.0227 0.5046; 0.9886 0.0477 0.4794; 0.4516 0.5399 0.4679; 0.8258 0.6409 0.4656; 0.2393 0.3165 0.4397; 0.7041 0.0318 0.4320; 0.3120 0.9086 0.4271; 0.7905 0.3642 0.4210; 0.1181 0.7063 0.4077; 0.6492 0.7322 0.3787; 0.1095 0.2237 0.3692; 0.4855 0.3240 0.3659; 0.8826 0.0007 0.3441; 0.3479 0.7292 0.3346; 0.9760 0.5900 0.3277; 0.4448 0.0482 0.3226; 0.7629 0.4063 0.3035; 0.3079 0.4007 0.2768; 0.0719 0.0517 0.2721; 0.7745 0.8995 0.2708", "Hf": "0.9782 0.9974 0.7021; 0.9832 0.4713 0.6940; 0.4700 0.0174 0.6937; 0.4687 0.5481 0.6923; 0.6621 0.6758 0.6013; 0.6460 0.1653 0.5999; 0.1412 0.2152 0.5954; 0.1274 0.7068 0.5913; 0.3225 0.3556 0.5030; 0.3108 0.8442 0.4990; 0.7985 0.9026 0.4969; 0.7873 0.3897 0.4927; 0.9813 0.0385 0.4046; 0.9695 0.5309 0.4006; 0.4569 0.5864 0.3971; 0.4491 0.0738 0.3943; 0.6447 0.7308 0.3054; 0.1203 0.2692 0.3016; 0.6299 0.2061 0.3013; 0.1086 0.7713 0.2925", "Cl": "0.4592 0.7082 0.2349"}}, "run_times": ["a crystal's r²SCAN+rVV10 relaxation in VASP, with steps from PET-MAD (12 atoms): 430 s on 8 vCPUs (AMD EPYC).", "a search of the faces with the learned potential PET-MAD, 5 runs (60 to 62 atoms): 273 to 914 s each on 16 vCPUs (AMD EPYC, Intel Xeon).", "a film's r²SCAN+rVV10 relaxation in VASP, with steps from PET-MAD, 5 runs (60 to 62 atoms): 556 to 815 s each on 16 vCPUs (AMD EPYC).", "relaxations with the learned potential PET-MAD, 2 runs (60 to 62 atoms): 41 to 81 s each on 8 vCPUs (AMD EPYC, Intel Xeon).", "a film's single points in VASP, in r²SCAN+rVV10, r²SCAN, PBEsol and the LDA, with Bader's charges by critic2, 2 runs (60 to 62 atoms): 958 to 1,614 s each on 16 vCPUs (Intel Xeon).", "a film's one-shot HSE06 single point in VASP, after one in r²SCAN+rVV10, 2 runs (60 to 62 atoms): 1,053 to 1,388 s each on 16 vCPUs (AMD EPYC).", "a crystal's single points in VASP, in r²SCAN+rVV10, r²SCAN, PBEsol and the LDA, with Bader's charges by critic2, 2 runs (12 atoms): 207 to 257 s each on 8 vCPUs (AMD EPYC).", "a crystal's one-shot HSE06 single point in VASP, after one in r²SCAN+rVV10, 3 runs (12 atoms): 124 to 188 s each on 8 vCPUs (AMD EPYC).", "a crystal's r²SCAN+rVV10 relaxation in VASP, with steps from PET-MAD (12 atoms): 473 s on 16 vCPUs (AMD EPYC).", "a crystal's single points in VASP, in r²SCAN+rVV10, r²SCAN, PBEsol and the LDA, with Bader's charges by critic2 (12 atoms): 176 s on 16 vCPUs (AMD EPYC).", "a molecule's r²SCAN+rVV10 relaxation in VASP, and its single points in the other functionals (2 atoms): 239 s on 16 vCPUs (AMD EPYC)."]}